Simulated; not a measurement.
{"material": "amorphous SiO₂/largely crystalline HfO₂ with an oxide layer of 50% Al and 50% Sc", "family": "dipole layers between amorphous silica and largely crystalline hafnia", "design": {"dopant": "Sc", "codopant": "Al", "share": 50}, "added_cations_1e14_per_cm2": {"Al": 3.63, "Sc": 3.63}, "method": "Learned potentials made this structure. NEP89 quenched the two films, and PET-MAD relaxed them, and then, with every mass set to 25 u, melted the middle of the stack at 5000 K, held it at 3200 K for 4.5 ps, cooled it to 1400 K in 9 ps and then to 100 K, and relaxed it. r²SCAN at 500 eV (PAW, Γ point, dipole correction) then relaxed it for up to 12 steps, towards 0.12 eV/Å. Atoms tagged 0 stayed where the potentials put them, and those tagged 2 moved as one body. The undoped stacks' and crystalline oxides' values were calculated beforehand in the DFT code, with the same PAW files. A threshold shift is the vacuum step of a blank, which is the same stack with a layer of HfO₂, less this stack's.", "check_against_measurements": "This method missed its check: for six elements, differences between mean shifts were 0.32 V off, where 0.25 was allowed and predicting no change gives 0.44. That supports a large change's direction, and not its size. The other quantities are unchecked. Measured with Al alone, in other stacks: +40 mV for each 10¹⁴/cm² (Suarez-Segovia et al., IEEE Electron Device Letters), and +0.12 V for 0.56 nm of its oxide (Zheng et al., IEEE Transactions on Electron Devices, 2022). Measured with Sc alone, in other stacks: −0.05 V for a whole film of its oxide, with fixed charge taken out (Adachi et al., ECS Transactions 11(4), 157, 2007).", "limits": "There is no silicon channel, gate metal or fixed charge, and the layer was put at the interface by hand. The potentials have no explicit long-range electrostatics. PET-MAD's energies favour large dipoles more than r²SCAN's do, so it probably exaggerates differences between layers. The slab's free faces can set its gap. The melt's height is fixed by an assumed volume for each oxide, which the added thickness mostly repeats.", "note": "This is one small glass. Its step scatters from glass to glass by 0.6 to 1.2 V, depending on the layer, so only the mean of many is a prediction. A state's shares are as the DFT code divides it among the atoms, and another division would give other shares.", "zero_of_the_shifts": "The blank only adds HfO₂ to HfO₂, which should shift nothing, yet its vacuum step lies 0.26 ± 0.05 V from that of the stack with no layer, for an unknown cause. So the zero of these shifts is unsure by about that much, and those from the blank were mostly more negative than the measured ones. This layer's mean shift is negative from the blank and positive from the stack with no layer, so the calculation doesn't show which way it moves a threshold.", "threshold_shift_of_all_cells_V": {"mean": -0.108, "standard_error": 0.071, "cells": 127, "mean_from_the_stack_with_no_layer": 0.156}, "r2SCAN": {"vacuum_step_hafnia_less_silica_eV": -2.847, "slab_gap_eV": 3.391, "highest_filled_state_shares": {"Si": 0.03, "O": 0.96, "Hf": 0.0, "Al": 0.01, "Sc": 0.0}, "lowest_empty_state_shares": {"Si": 0.0, "O": 0.39, "Hf": 0.61, "Al": 0.0, "Sc": 0.0}, "threshold_shift_V": 1.015, "largest_force_left_eV_per_angstrom": 0.111, "dopants": {"Al": {"effective_coordination_number": 4.39, "oxygen_bond_angstrom": 1.805, "share_of_its_oxygens_on_Si": 0.47, "share_of_its_oxygens_on_Hf": 0.47}, "Sc": {"effective_coordination_number": 4.9, "oxygen_bond_angstrom": 2.079, "share_of_its_oxygens_on_Si": 0.37, "share_of_its_oxygens_on_Hf": 0.68}}, "Si_O_Si_bridges": 40, "oxygens_on_one_Si": 16, "O_O_bonds": 0}, "structure_from_the_learned_potentials": {"cell_angstrom": [10.5, 10.5, 29.0], "elements": "Si O O O O Si O Si O O O O O O O O Si O O O O Si Si O Si Si Si Si O O O O O O O O O Si O O O Si Si O O O Si O Si Si Si Si O O Si O O O O O O O Si Si O O Si Si O Si O O Hf O O O Hf O O Hf O Hf Hf Hf O O O Hf Hf Hf O O O O O O O O O O O Hf O Hf Hf O O O Hf Hf O Hf O Hf O O O O O Hf Hf O O O O O Hf O O O O Hf Hf O Hf O O O O O O O Hf Hf Al O O Sc O O O O Sc Al O O Al O O Al Sc O Sc O", "tags": "11111001100110100000000001110111011111111100100110011011011010110000000121211111112121121212121212212222112111111121222221222111221221112222122211111111111111111111", "positions_angstrom": [[2.623, 9.63, 11.134], [6.949, 5.239, 12.032], [2.476, 8.036, 10.932], [2.818, 9.617, 12.78], [3.969, 10.379, 10.597], [8.188, 0.898, 7.029], [1.486, 5.811, 5.38], [7.317, 4.658, 13.498], [1.515, 5.894, 9.924], [5.612, 6.841, 7.377], [10.018, 4.666, 8.64], [10.486, 7.12, 15.023], [8.962, 5.994, 16.827], [2.063, 1.444, 8.0], [8.871, 9.153, 10.543], [3.98, 1.221, 6.052], [5.26, 0.381, 6.622], [0.76, 6.857, 7.696], [5.217, 0.581, 8.223], [10.128, 4.132, 6.133], [8.543, 2.496, 7.356], [6.962, 6.324, 8.176], [1.515, 7.2, 6.29], [6.756, 0.891, 6.217], [4.861, 9.972, 9.331], [4.058, 9.848, 13.762], [0.906, 2.316, 11.301], [10.298, 8.728, 14.994], [9.312, 0.175, 6.055], [4.381, 4.791, 11.208], [5.476, 7.223, 11.538], [2.206, 5.849, 12.358], [3.102, 7.544, 6.503], [5.993, 4.507, 14.37], [7.845, 3.182, 13.248], [5.492, 9.494, 13.058], [6.285, 9.464, 9.935], [8.985, 2.068, 13.275], [1.489, 10.192, 10.141], [0.277, 1.797, 9.859], [6.342, 5.617, 9.529], [9.613, 5.782, 15.352], [1.259, 4.335, 6.094], [4.125, 8.691, 8.638], [1.902, 3.581, 10.986], [7.865, 5.227, 7.31], [2.407, 1.551, 6.37], [10.499, 7.215, 11.698], [6.099, 7.959, 12.829], [0.943, 5.465, 8.517], [9.067, 4.085, 7.389], [7.789, 9.171, 9.381], [6.326, 0.11, 15.546], [0.387, 9.993, 7.92], [1.469, 6.819, 11.254], [10.109, 9.248, 13.485], [1.448, 0.438, 5.674], [10.159, 2.634, 12.292], [8.45, 5.572, 14.235], [7.754, 7.709, 8.608], [1.875, 1.354, 12.182], [8.077, 10.421, 8.374], [5.751, 5.677, 11.04], [2.928, 4.464, 11.905], [0.643, 8.482, 5.737], [5.111, 9.277, 6.298], [0.287, 9.986, 6.296], [4.492, 8.036, 7.181], [2.027, 2.975, 5.636], [0.948, 0.635, 8.921], [1.867, 4.512, 7.597], [3.073, 3.633, 13.309], [8.437, 9.699, 22.081], [7.232, 4.588, 18.677], [4.556, 9.692, 23.567], [4.274, 4.398, 18.126], [0.889, 1.096, 19.502], [3.98, 2.91, 15.72], [8.912, 8.196, 18.398], [7.498, 2.426, 18.249], [3.454, 6.019, 19.971], [4.649, 8.172, 19.406], [0.602, 0.938, 23.178], [5.326, 4.295, 16.184], [7.322, 0.95, 21.798], [9.198, 3.427, 17.576], [5.724, 9.888, 19.244], [5.854, 0.945, 23.192], [10.352, 7.606, 19.613], [3.194, 6.183, 22.087], [3.354, 9.661, 20.076], [1.747, 9.685, 23.606], [7.787, 0.443, 17.875], [4.556, 6.187, 23.569], [6.145, 6.046, 16.692], [1.748, 6.182, 23.606], [8.278, 0.703, 12.829], [7.001, 6.199, 23.62], [1.751, 2.684, 23.605], [0.732, 5.832, 19.181], [4.606, 4.443, 21.604], [0.604, 7.936, 23.182], [4.602, 0.94, 21.606], [0.603, 4.435, 23.181], [0.075, 2.653, 16.222], [5.816, 2.464, 19.406], [4.559, 2.695, 23.561], [8.775, 6.235, 19.948], [5.417, 4.652, 19.664], [4.77, 7.384, 15.983], [5.675, 7.309, 14.236], [4.329, 0.971, 19.374], [3.544, 8.173, 17.669], [9.575, 4.358, 19.353], [9.849, 0.95, 21.594], [0.318, 9.592, 19.349], [9.854, 7.944, 21.599], [4.606, 7.935, 21.609], [9.806, 9.699, 23.552], [5.853, 4.445, 23.194], [8.439, 6.199, 22.087], [3.702, 5.706, 15.741], [7.324, 7.947, 21.801], [7.002, 2.696, 23.614], [6.999, 9.696, 23.611], [10.476, 1.186, 17.735], [2.331, 4.394, 19.01], [0.713, 3.139, 19.615], [2.075, 0.935, 21.79], [9.808, 6.193, 23.56], [8.577, 2.707, 20.018], [8.437, 2.7, 22.083], [3.192, 9.686, 22.088], [9.39, 1.858, 14.861], [7.498, 6.68, 18.031], [4.072, 0.94, 14.181], [9.851, 4.447, 21.598], [2.08, 7.934, 21.797], [7.324, 4.452, 21.803], [2.076, 4.435, 21.792], [0.172, 4.541, 15.269], [9.81, 2.695, 23.554], [5.855, 7.942, 23.196], [3.192, 2.687, 22.083], [5.097, 1.466, 15.757], [4.638, 0.524, 17.272], [6.01, 6.642, 19.539], [7.678, 9.999, 14.173], [7.7, 8.27, 12.861], [1.618, 2.192, 15.031], [3.231, 2.716, 20.007], [2.461, 0.787, 18.389], [9.526, 9.917, 17.49], [2.64, 1.93, 13.638], [6.379, 2.591, 16.553], [1.702, 3.861, 17.222], [9.353, 8.463, 12.049], [8.868, 9.205, 15.698], [6.211, 8.324, 17.325], [6.274, 10.092, 17.376], [2.389, 4.237, 15.313], [3.747, 9.092, 15.186], [2.696, 9.813, 16.903], [0.842, 9.39, 16.11]]}, "structure_after_r2SCAN": {"cell_angstrom": [10.5, 10.5, 29.0], "elements": "Si O O O O Si O Si O O O O O O O O Si O O O O Si Si O Si Si Si Si O O O O O O O O O Si O O O Si Si O O O Si O Si Si Si Si O O Si O O O O O O O Si Si O O Si Si O Si O O Hf O O O Hf O O Hf O Hf Hf Hf O O O Hf Hf Hf O O O O O O O O O O O Hf O Hf Hf O O O Hf Hf O Hf O Hf O O O O O Hf Hf O O O O O Hf O O O O Hf Hf O Hf O O O O O O O Hf Hf Al O O Sc O O O O Sc Al O O Al O O Al Sc O Sc O", "tags": "11111001100110100000000001110111011111111100100110011011011010110000000121211111112121121212121212212222112111111121222221222111221221112222122211111111111111111111", "positions_angstrom": [[2.603, 9.608, 11.09], [6.925, 5.289, 11.981], [2.47, 8.013, 10.901], [2.772, 9.592, 12.738], [3.952, 10.371, 10.588], [8.188, 0.898, 7.029], [1.486, 5.811, 5.38], [7.261, 4.634, 13.415], [1.54, 5.87, 9.919], [5.612, 6.841, 7.377], [10.018, 4.666, 8.64], [10.432, 7.056, 14.914], [9.001, 5.927, 16.801], [2.063, 1.444, 8.0], [8.892, 9.149, 10.498], [3.98, 1.221, 6.052], [5.26, 0.381, 6.622], [0.76, 6.857, 7.696], [5.217, 0.581, 8.223], [10.128, 4.132, 6.133], [8.543, 2.496, 7.356], [6.962, 6.324, 8.176], [1.515, 7.2, 6.29], [6.756, 0.891, 6.217], [4.861, 9.972, 9.331], [4.049, 9.816, 13.662], [0.9, 2.309, 11.254], [10.233, 8.661, 14.894], [9.312, 0.175, 6.055], [4.365, 4.766, 11.15], [5.424, 7.219, 11.409], [2.215, 5.833, 12.346], [3.102, 7.544, 6.503], [5.904, 4.4, 14.22], [7.853, 3.196, 13.12], [5.472, 9.465, 12.947], [6.287, 9.468, 9.944], [8.936, 2.031, 13.152], [1.463, 10.17, 10.125], [0.256, 1.792, 9.832], [6.344, 5.569, 9.488], [9.567, 5.721, 15.281], [1.259, 4.335, 6.094], [4.125, 8.691, 8.638], [1.876, 3.583, 10.936], [7.865, 5.227, 7.31], [2.407, 1.551, 6.37], [10.498, 7.171, 11.686], [6.072, 7.929, 12.698], [0.943, 5.465, 8.517], [9.067, 4.085, 7.389], [7.786, 9.174, 9.364], [6.289, 0.04, 15.423], [0.387, 9.993, 7.92], [1.471, 6.799, 11.236], [10.049, 9.234, 13.408], [1.448, 0.438, 5.674], [10.164, 2.6, 12.258], [8.332, 5.545, 14.244], [7.754, 7.709, 8.608], [1.892, 1.342, 12.095], [8.077, 10.421, 8.374], [5.72, 5.663, 10.97], [2.916, 4.451, 11.845], [0.643, 8.482, 5.737], [5.111, 9.277, 6.298], [0.287, 9.986, 6.296], [4.492, 8.036, 7.181], [2.027, 2.975, 5.636], [0.948, 0.635, 8.921], [1.867, 4.512, 7.597], [3.058, 3.599, 13.236], [8.362, 9.636, 21.896], [7.143, 4.514, 18.47], [4.481, 9.629, 23.383], [4.211, 4.363, 17.969], [0.806, 1.033, 19.334], [3.92, 2.844, 15.615], [8.779, 8.174, 18.297], [7.445, 2.349, 18.085], [3.373, 5.977, 19.805], [4.568, 8.092, 19.231], [0.527, 0.875, 22.994], [5.283, 4.223, 16.048], [7.246, 0.887, 21.613], [9.131, 3.335, 17.403], [5.641, 9.823, 19.092], [5.778, 0.882, 23.007], [10.26, 7.538, 19.429], [3.119, 6.12, 21.902], [3.276, 9.583, 19.896], [1.672, 9.622, 23.421], [7.703, 0.366, 17.744], [4.481, 6.124, 23.384], [6.13, 5.987, 16.486], [1.673, 6.12, 23.421], [8.193, 0.696, 12.676], [6.926, 6.136, 23.435], [1.676, 2.621, 23.42], [0.676, 5.779, 19.019], [4.531, 4.38, 21.419], [0.529, 7.873, 22.998], [4.527, 0.877, 21.422], [0.528, 4.373, 22.997], [0.021, 2.575, 16.061], [5.755, 2.393, 19.238], [4.484, 2.632, 23.376], [8.7, 6.155, 19.773], [5.363, 4.564, 19.495], [4.72, 7.312, 15.824], [5.614, 7.251, 14.082], [4.26, 0.907, 19.203], [3.467, 8.1, 17.506], [9.529, 4.301, 19.143], [9.774, 0.887, 21.41], [0.241, 9.522, 19.201], [9.778, 7.881, 21.414], [4.531, 7.872, 21.424], [9.731, 9.636, 23.368], [5.778, 4.382, 23.009], [8.364, 6.136, 21.902], [3.651, 5.645, 15.608], [7.249, 7.884, 21.617], [6.927, 2.634, 23.429], [6.924, 9.634, 23.426], [10.394, 1.121, 17.59], [2.265, 4.347, 18.848], [0.657, 3.079, 19.463], [2.0, 0.872, 21.606], [9.732, 6.131, 23.375], [8.516, 2.663, 19.842], [8.362, 2.637, 21.898], [3.117, 9.623, 21.904], [9.305, 1.757, 14.742], [7.415, 6.621, 17.875], [4.08, 0.908, 14.065], [9.776, 4.384, 21.413], [2.005, 7.871, 21.612], [7.249, 4.389, 21.618], [2.001, 4.372, 21.607], [0.107, 4.47, 15.13], [9.734, 2.632, 23.37], [5.78, 7.88, 23.011], [3.117, 2.624, 21.899], [5.058, 1.405, 15.618], [4.578, 0.456, 17.122], [5.941, 6.565, 19.38], [7.654, 9.974, 14.036], [7.673, 8.224, 12.758], [1.578, 2.105, 14.916], [3.178, 2.664, 19.831], [2.387, 0.718, 18.234], [9.439, 9.856, 17.36], [2.648, 1.896, 13.55], [6.334, 2.519, 16.393], [1.628, 3.799, 17.079], [9.339, 8.417, 11.973], [8.791, 9.104, 15.591], [6.119, 8.254, 17.197], [6.201, 10.018, 17.23], [2.338, 4.199, 15.186], [3.74, 9.062, 15.081], [2.643, 9.751, 16.759], [0.77, 9.328, 16.001]]}, "run_times": ["melt and quench of 2 cells with the learned potential PET-MAD, 64 runs (164 atoms): 2,060 to 5,225 s each on 4 vCPUs (AMD EPYC, Intel Xeon).", "r²SCAN relaxation, 128 runs (164 atoms): 98 to 963 s each on 16 vCPUs (AMD EPYC, Intel Xeon).", "HSE06 single point, 4 runs (164 atoms): 377 to 1,376 s each on 16 vCPUs (AMD EPYC, Intel Xeon)."]}